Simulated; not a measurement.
{"series": "The residual resistivity of RhAl (CsCl type) with W on sites of Rh", "what_changes": "their number", "about": "These values are gathered from the members' own records, and the series may have further members that aren't given here. A pair of members is compared in the methods that have both. The methods disagree on it if two put it in opposite orders, each by more than any stated margin, and it's otherwise too close to tell if one is within that margin. Signs are counted likewise. A percentage is null where the mean size is within the margin. Agreement between methods doesn't show that they're right.", "quantities": [{"quantity": "the residual resistivity, in µΩ·cm", "methods_and_checks": ["The Kubo–Greenwood formula on plane-wave DFT in VASP, with our own extrapolation from an added scattering rate η to none, in three random supercells of about 200 sites, with their atoms at rest after relaxations by a learned potential and then PBEsol. The cells' scatter leaves a value unsure by several per cent or more, in all the methods alike, so close members' order is unsure. We didn't calculate whether a crystal would hold so much disorder. We compared about 680 of our results with about 3 defects for each 100 sites, in PBEsol, with the dilute limit by another method and program, which they needn't match exactly. In hosts with ample carriers, about 530 defects with no spin gave a median of 0.99 times that limit, with four fifths between 0.78 and 1.22 times, and all between 0.3 and 2.5. Another 70 weak scatterers, whose limit is under 5 µΩ·cm, gave 0.8 to 2.3 times, and 34 that were run with spin 0.2 to 1.9. In semimetals and other hosts with few carriers, 46 gave 0.1 to 3.3 times. That leaves out the cases that we call unresolved and ten whose guests lay in another place, and no larger amount was compared. The functionals share these errors, so their spread is no bound on them. This method narrowly passed its lab check on crystals. r²SCAN (or PBEsol, for three with moments) was off by a factor of 1.32 on average, where our limit for passing is 1.35, against the measured residual resistivities of 21 crystals with 2 to 26% of vacancies or solutes. It gave 0.6 to 1.3 times the measured value, but 3.5 times for one nitride whose perfect crystal is unstable. It put in the right order all ten pairs that differ only in amount, and whose measured values differ by over 20%. None had interstitials or exchanged atoms, and none was of NiAl, TiN, Ru, Mo, Rh or Ir."], "members": [{"member": "2.8 for each 100 of all its sites, which is 6% of its Rh sites", "note": "In r²SCAN, PBEsol and LDA a higher range of η moves the value by over 20%.", "r²SCAN": 67.9, "PBEsol": 69.7, "LDA": 67.3}, {"member": "6.1 for each 100 of all its sites, which is 12% of its Rh sites", "r²SCAN": 136.0, "PBEsol": 135.0, "LDA": 132.0}, {"member": "11.8 for each 100 of all its sites, which is 24% of its Rh sites", "r²SCAN": 153.0, "PBEsol": 153.0, "LDA": 151.0}], "agreement": {"margin": 2.0, "all methods": {"on_each_member's_sign": {"agree": 3, "disagree": 0}, "on_each_pair's_order": {"agree": 3, "disagree": 0}}, "PBEsol against r²SCAN": {"on_each_member's_sign": {"agree": 3, "disagree": 0}, "on_each_pair's_order": {"agree": 3, "disagree": 0}, "mean_difference": 0.267, "mean_absolute_difference_as_percent_of_the_mean_size": 0.8, "mean_absolute_difference_in_changes_between_members_as_percent_of_their_mean_size": 3.3}, "LDA against r²SCAN": {"on_each_member's_sign": {"agree": 3, "disagree": 0}, "on_each_pair's_order": {"agree": 3, "disagree": 0}, "mean_difference": -2.2, "mean_absolute_difference_as_percent_of_the_mean_size": 1.8, "mean_absolute_difference_in_changes_between_members_as_percent_of_their_mean_size": 4.0}}}]}